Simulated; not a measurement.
{"formula": "SrV2F6", "space_group": "P-31m", "property": "band gap and magnetic moments under pressure", "method": {"name": "r²SCAN+U (U = 1 eV on V), from cells of slightly less and more volume with the shape and atoms relaxed, at 0 K", "program": "dft", "known_error": "In our tests of r²SCAN on nine mostly stiff crystals without moments, the gap's dE/d ln V was on average 1.0 eV from the measured one and its dE/dP 7 meV per GPa, though a soft crystal's error per GPa can be many times that, and those tests say nothing of a magnet's slopes."}, "notes": ["The remaining notes are on the crystal's structure and ground state.", "In our tests on five chlorides and bromides, the gap in r²SCAN with a U was up to 1.5 eV too narrow. We have tested no fluoride, whose gap may be several eV too narrow.", "r²SCAN+U can choose the wrong magnetic order, or give one to a crystal that really has none."], "structure": {"cell": {"a": 5.397, "c": 5.287}, "sites": [["Sr", "1a", 0, 0, 0], ["V", "2d", "1/3", "2/3", 0.5], ["F", "6k", 0.3543, 0, 0.2833]], "relaxed_in": "r²SCAN+U (U = 1 eV on V)", "starting_structure": "a calculated one from the Alexandria database"}, "values": {"gap_slope_with_pressure_meV_per_GPa": 25.6, "gap_slope_with_log_volume_eV": -1.82, "least_direct_gap_slope_with_log_volume_eV": -1.9, "log_moment_slope_with_log_volume": 0.08, "hydrostatic_bulk_modulus_GPa": 71.2}, "ground_state": {"method": "r²SCAN+U", "program": "dft", "energy_above_hull_meV_per_atom": 28, "band_gap_eV": 2.64, "magnetic_order": "antiferromagnetic"}, "notes_on_the_results": {"notes": ["With 2% less and more volume (steps of 0.02 in ln V), and the shape and atoms relaxed, in the same magnetic order, the pressure changes by +1.49 and −1.36 GPa, which is a bulk modulus of 71.2 GPa. Each 1% of volume changes a by 0.29% and c by 0.43%.", "The r²SCAN+U gap changes by +35 meV when squeezed and by −38 meV when stretched, so dE/d ln V is −1.82 eV and dE/dP is 25.6 meV per GPa.", "The least direct gap changes by +36 meV when squeezed and by −40 meV when stretched, so its dE/d ln V is −1.90 eV and its dE/dP is 26.6 meV per GPa.", "The integral of the spin density's size, which is 0.66 μB per atom, changes by −0.17% when squeezed and by +0.16% when stretched, so d ln m/d ln V is 0.08."]}, "run_times": {"this_property": ["r²SCAN+U relaxation in a fixed cell, 5 runs (9 atoms, 7×7×7 k-mesh, spin-polarised): from 8 s (1 step) to 15 s (4 steps) on 16 vCPUs (AMD EPYC), summing to 56 s.", "r²SCAN+U single point with band energies, 3 runs (9 atoms, 7×7×7 k-mesh, bands at 39 k-points, spin-polarised): 21 to 23 s each on 4 vCPUs (AMD EPYC), summing to 66 s.", "Together these used 19 vCPU-minutes."]}}